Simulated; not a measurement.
{"formula": "Pa3Rh3Sb4", "space_group": "I-43d", "property": "point defect", "of": {"defect": "Sn on Sb's site"}, "method": {"name": "HSE06 supercell at one k-point, with the atoms held where r²SCAN left them after a search in PBEsol, and corrected for its size", "program": "VASP 6.6.1, with our DFT code for the band gap and the permittivities, and pydefect 0.10.1 for the correction"}, "notes": ["Charges from +1 to −1 were calculated, in a supercell of 60 atoms whose images lie 9.6 Å apart. There, at one mean-value k-point, away from Γ, VASP relaxed eight defect structures with PBEsol, and then, with r²SCAN, the best at each charge that the defect held. A relaxation stops, often at its first step in the second functional, once it is predicted to gain under 4 meV more in the first or 8 meV in the second, and that gain is counted. One that runs out of steps may have up to 50 meV left. The size correction (after Kumagai and Oba) uses a static permittivity of 54.", "Only the nearest neighbours are listed, so longer bonds may be left out.", "A shallow level's depth isn't the hybrid's own, since the model takes its mass and permittivity from the study in r²SCAN.", "The remaining notes are on the crystal's structure and ground state.", "Few compounds of Pa have been made, so a missing competing phase is likelier than usual."], "caution": "Some of these results are doubtful; see the notes after them.", "values": {"host_band_gap_eV": 0.91, "stable_charges": [0, -1], "transition_levels": [{"charges": "0/-1", "above_valence_band_eV": 0.0, "below_conduction_band_eV": 0.91, "kind": "shallow acceptor"}]}, "structure": {"cell": {"a": 9.608}, "sites": [["Pa", "12a", 0.375, 0, 0.25], ["Rh", "12b", 0.875, 0, 0.25], ["Sb", "16c", 0.0854, 0.0854, 0.0854]], "relaxed_in": "r²SCAN", "starting_structure": "a calculated one from the Alexandria database"}, "ground_state": {"method": "r²SCAN", "program": "our DFT code", "energy_above_hull_meV_per_atom": 0, "magnetic_order": "none"}, "notes_on_the_results": {"notes": ["VASP then ran HSE06 on two of the defect's structures and on the perfect cell, with the atoms held. Those are the states that were stable in r²SCAN or might become so, and the hybrid hasn't tested any other charge. The valence-band top is the perfect cell's highest level, moved by r²SCAN's step from its k-point to the true top, and the gap of 0.9 eV is HSE06's by our DFT code. These values leave out spin–orbit coupling, which narrows the ground state's gap by 0.08 eV.", "As the Fermi level rises through the gap, the defect's charge goes from 0 to −1. (0/−1) is shallow: no deeper state of its hole was found, and a hydrogen-like model with a calculated band mass of 1.1 free-electron masses binds it by under 0.01 eV. No positive state was found to be stable in the gap.", "Counting from the valence-band top, the study from r²SCAN's energies, in the same gap, has (0/−1) shallow, under 0.01 eV from the valence-band top by a hydrogen-like model.", "At a charge of −1, it has 3 Rh at 2.72 Å and 3 Pa at 3.28 Å, where Sb had 3 Rh at 2.69 Å and 3 Pa at 3.30 Å.", "In HSE06 some of the charge is in a band at a charge of 0, so that state is left out.", "Much of the conduction-band bottom lies on Pa, whose 5f levels r²SCAN misplaces, so the defect's levels are less sure than usual. This method can miss carriers that trap themselves on low-spin Co in its oxides, so it may miss one on Rh here, and a shallow level may in truth be deep.", "These further numbers aren't settled. A state at a charge of 0 isn't counted, since some of the charge is in a band. If it is counted, then by HSE06's own states, at 0 and −1, (0/−1) lies 0.11 eV above the valence-band top. The energy of so spread a hole depends on the cell. At its one k-point, the perfect crystal's highest filled level lies 0.09 eV below the valence-band top, and the hole gains up to 0.10 eV by exchange with itself.", "The remaining notes are on the crystal's structure and ground state.", "The ground state's band edges weren't searched for again with spin–orbit coupling, so its gap with that may be too wide.", "In r²SCAN, a gap as narrow as this crystal's is often half the real one, or less."], "on_the_method": {"known_error": "Only two deep acceptors' levels were checked, which were 0.06 and 0.13 eV deeper than measured."}}, "run_times": {"this_property": ["Our DFT code, r²SCAN single point (20 atoms, 3×3×3 k-mesh): 23 s on 4 vCPUs (Intel Xeon).", "Our DFT code, HSE06 single point with band energies (20 atoms, 32 k-points, bands at 3 k-points): 2.8 min on 16 vCPUs (AMD EPYC).", "Our DFT code, r²SCAN single point with band energies (20 atoms, 4×4×4 k-mesh, bands at 4 k-points): 54 s on 4 vCPUs (Intel Xeon).", "Our DFT code, r²SCAN DFPT Γ-point phonons, permittivity and Born charges with their ground state (20 atoms, 5×5×5 k-mesh, 8×8×8 k-mesh for the field's response in a reduced basis): 22 min on 32 vCPUs (Intel Xeon).", "pydefect, finite-size charge corrections, 8 runs: 2 s each on 4 vCPUs, summing to 16 s.", "Its runs, timed or not, include those on the perfect crystal, and the semilocal search for the defect's structures."]}}